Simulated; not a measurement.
{"formula": "Y2MgAg", "space_group": "Fm-3m", "property": "optical response and colour of a metal", "method": {"name": "r²SCAN", "program": "dft", "known_error": "In our tests on 21 metals, its reflectance near 633 nm missed the measured one by 4 percentage points in the median, but by 19 to 28 in copper, TiN and AuAl₂, and in an earlier test by 38 in VN."}, "notes": ["The spectrum is that of independent particles, without local fields or spin–orbit coupling. The free electrons' damping isn't calculated, but taken as 0.1 eV. The transitions between bands are smeared by 0.1 eV, and their lifetimes, which would smooth peaks and dips, are left out.", "A reflectance is a flat surface's at normal incidence, and the colour is that of its mirror reflection in daylight. They and ε are means over polarisations. The film is free-standing and has that mean ε, and the sunlight is AM1.5G. The sphere is far smaller than the wavelength, and a value for a range is a mean over photon energy. The dip is the lowest clear local minimum from 390 to 750 nm, and its place is only rough.", "r²SCAN puts the filled d bands of Ag too high, so any transitions from them begin too low, in a true metal by some tenths of an eV.", "The lowest plasmon is taken as the first energy at which ε₁ rises through zero with an ε₂ under 2, or under 5 if that zero is sharp. The strongest peak of energy loss can lie far higher. Over 8 eV ε₁ often grazes zero, so the plasmon can be many eV wide, and another zero could have counted. Its energy hasn't been tested against measurement."], "caution": "The crystal's structure or ground state is in some doubt; see the notes after the results.", "values": {"unscreened_plasma_energy_of_free_electrons_eV": 3.85, "lowest_plasmon_eV": 10.87, "interband_onset_eV": null, "reflectance_percent": {"450 nm": 43, "550 nm": 46, "633 nm": 50, "650 nm": 50}, "permittivity_at_633_nm": {"ε1": -2.2, "ε2": 12}, "dip_in_reflectance": {"wavelength_nm": 480, "reflectance_percent": 38}, "interband_ε2": {"0.5 eV": 44, "0.75 eV": 32, "1 eV": 21, "1.25 eV": 14, "1.5 eV": 13, "2 eV": 12, "3 eV": 10, "5 eV": 5.0}, "plasmonic_quality_−ε1/ε2_at_633_nm": 0.18, "colour_CIELAB": {"L*": 73, "a*": 4, "b*": 3, "C*": 5}, "sunlight_absorbed_by_an_opaque_piece_percent": 45, "daylight_through_a_10_nm_film_percent": 39, "absorption_of_a_small_sphere_in_water_um2_per_um3": {"400 to 700 nm": 23, "700 to 1350 nm": 9.1}, "mean_interband_ε2_from_800_to_2500_nm": 23}, "structure": {"cell": {"a": 7.431}, "sites": [["Y", "8c", 0.25, 0.25, 0.25], ["Mg", "4a", 0, 0, 0], ["Ag", "4b", 0.5, 0.5, 0.5]], "relaxed_in": "r²SCAN", "starting_structure": "a calculated one from the Alexandria database"}, "ground_state": {"method": "r²SCAN", "program": "dft", "energy_above_hull_meV_per_atom": 62, "magnetic_order": "none"}, "notes_on_the_results": {"notes": ["The mean ε₁ first rises through zero at 2.46 eV, but with an ε₂ of 8.8 that is too damped to count as a plasmon. The lowest zero that is sharp, or has little loss, is the plasmon at 10.87 eV.", "Up to 8 eV, the mean ε₂ of the transitions between bands has local peaks of 12 at 2.8 eV, 7.1 at 5.3 eV and 6.4 at 6.5 eV. It is already over 1 at 0.3 eV, the lowest energy that is looked at, so no onset is given. A clear window, in which it stays under 1 just above the plasmon, is looked for only where the plasmon lies under 5 eV.", "Between 0.5 and 5 eV, a small sphere of it in water absorbs with its most prominent peak at 4.24 eV, where its cross-section for each volume is 90 μm² per μm³ and ε is −1.7 + 4.3i. The sphere's plasmon needs ε₁ near −3.5 and a small ε₂.", "The remaining notes are on the crystal's structure and ground state.", "Another structure of this formula, one from Alexandria in space group P4/mmm, lies 48 meV per atom below the crystal."]}, "run_times": {"this_property": ["r²SCAN single point with independent-particle optics (4 atoms, 8×8×8 k-mesh, 65 bands, k·p interpolation between the k-points): 27 s on 4 vCPUs (Intel Xeon)."]}}